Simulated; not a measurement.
{"formula": "BaNi2(AsO4)2", "space_group": "R-3", "property": "dielectric response", "method": {"name": "r²SCAN+U (U = 2.4 eV on Ni) finite displacements for the vibrations and the Born charges, by forces and Berry phases, and HSE06 perturbation theory for the electronic permittivity, at 0 K, in its magnetic order and averaged over that order's domains", "program": "dft", "known_error": "In our tests of this method on magnetic insulators in which HSE06 gave a value, most of them with a U, the electronic permittivity was typically 5% from the measured one (12 crystals, whose mean errors reached 10%), and the static one typically 7% (15, many measured at room temperature, whose mean errors reached 21%)."}, "notes": ["The indices and the reflectance, at normal incidence, hold well below the gap and above the vibrations, and the polarisability is by Clausius and Mossotti's relation. A single permittivity is a mean over directions, and the single index and the reflectance follow from the mean electronic permittivity. The principal indices are listed lowest first, and the birefringence is their spread.", "Tensors have x along a and y in the plane of a and b, and a Born tensor is that of the atom at its site's listed position, with a row for each direction of the field. An element's sites are numbered in the structure's order.", "The listed frequencies are harmonic, at Γ and transverse, with each degenerate set given once. Stability away from Γ wasn't calculated.", "The remaining notes are on the crystal's structure and ground state.", "In our tests on oxides of divalent Mn or Ni, the gap in r²SCAN with a U was mostly too narrow, by up to 1.8 eV.", "r²SCAN+U can choose the wrong magnetic order, or give one to a crystal that really has none."], "caution": "Some of these results are doubtful; see the notes after them.", "structure": {"cell": {"a": 4.961, "c": 23.681}, "sites": [["Ba", "3a", 0, 0, 0], ["Ni", "6c", 0, 0, 0.1688], ["As", "6c", 0, 0, 0.4268], ["O", "6c", 0, 0, 0.3566], ["O", "18f", 0.0099, 0.3341, 0.1157]], "relaxed_in": "r²SCAN+U (U = 2.4 eV on Ni)", "starting_structure": "a measured one from the Crystallography Open Database"}, "values": {"static_permittivity": 10.0, "electronic_permittivity": 3.33, "ionic_permittivity": 6.68, "refractive_index": 1.83, "principal_refractive_indices": [1.789, 1.844, 1.844], "birefringence": 0.056, "reflectance_below_the_gap": 0.085, "electronic_polarisability_Å3_per_formula_unit": 17.6, "static_permittivity_tensor": [[9.64, 0, 0], [0, 9.64, 0], [0, 0, 10.8]], "electronic_permittivity_tensor": [[3.4, 0, 0], [0, 3.4, 0], [0, 0, 3.2]], "born_charges_e": [{"site": "Ba", "mean": 2.76, "tensor": [[2.75, 0.03, 0], [-0.03, 2.75, 0], [0, 0, 2.79]]}, {"site": "Ni", "mean": 2.11, "tensor": [[2.27, 0.01, 0], [-0.01, 2.27, 0], [0, 0, 1.79]]}, {"site": "As", "mean": 3.51, "tensor": [[3.51, -0.04, 0], [0.04, 3.51, 0], [0, 0, 3.5]]}, {"site": "O1", "mean": -1.69, "tensor": [[-1.49, 0, 0], [0, -1.49, 0], [0, 0, -2.1]]}, {"site": "O2", "mean": -1.77, "tensor": [[-1.64, -0.32, 0.36], [-0.34, -2.13, 0.5], [0.31, 0.42, -1.53]]}], "infrared_active_frequencies_cm-1": [77, 84, 176, 265, 267, 376, 381, 438, 450, 751, 767, 862], "permittivity_that_each_adds": [1.64, 1.9, 0.99, 0.33, 0.0, 0.42, 0.14, 0.0, 0.66, 0.41, 0.12, 0.07], "other_optical_frequencies_cm-1": [154, 178, 190, 201, 270, 373, 393, 444, 450, 763, 805, 904], "highest_polar_longitudinal_frequency_cm-1": 908}, "ground_state": {"method": "r²SCAN+U", "program": "dft", "energy_above_hull_meV_per_atom": 0, "magnetic_order": "antiferromagnetic"}, "notes_on_the_results": {"notes": ["Perturbation theory here doesn't take r²SCAN with spin, so the electronic permittivity is HSE06's, on the same structure. The field's k-mesh was a little too coarse. So HSE06's response is corrected by half of the change that PBEsol+U shows from that mesh to a converged one, since HSE06's electronic permittivity changed by about that share in our tests. Uncorrected, the mean electronic permittivity is 3.32.", "Of the 6.68 that the ions add to the mean permittivity, 1.90 comes from the vibration at 84 cm⁻¹ (kinetic energy 73% Ba and 13% O), 1.64 from that at 77 cm⁻¹ (73% Ba and 11% Ni) and 0.99 from that at 176 cm⁻¹ (87% O). The polar vibrations' mean frequency, weighted by what each adds and taken over inverse squares, is 107 cm⁻¹.", "The lowest optical vibration's kinetic energy is 73% Ba and 11% Ni, and the highest one's 79% O and 21% As.", "The structure's symmetry forbids piezoelectricity.", "For comparison, the crystal was relaxed again and calculated wholly in PBEsol, with a U of 6.2 eV on Ni. Its volume there is 1.0% smaller. That gives a mean electronic permittivity of 3.77 and a static one of 11.7, with the lowest vibration at 72 cm⁻¹. That relaxation, and any run in PBEsol with phonons or Berry phases, count in this record's times, but not in its values."]}, "run_times": {"this_property": ["r²SCAN+U finite-difference Γ-point phonons with their ground state (26 atoms, 36 k-points, spin-polarised): 39 min on 16 vCPUs (AMD EPYC).", "r²SCAN+U single point with Berry-phase polarisation, 40 runs (26 atoms, 45 k-points, spin-polarised): 50 s to 4.1 min each on 16 vCPUs, summing to 70 min.", "HSE06 single point (26 atoms, 12 k-points, spin-polarised): 3.0 min on 16 vCPUs (AMD EPYC).", "HSE06 DFPT permittivity and Born charges with their ground state (26 atoms, 12 k-points, spin-polarised): 19 min on 32 vCPUs (AMD EPYC).", "PBEsol+U single point, 3 runs (26 atoms, spin-polarised): from 10 s (36 k-points) to 81 s (128 k-points) on 16 vCPUs, summing to 2.5 min.", "PBEsol+U single point with band energies, 4 runs (26 atoms, 128 k-points, spin-polarised): from 22 s (bands at 7 k-points) to 1.7 min (bands at 136 k-points) on 16 vCPUs, summing to 4.2 min.", "PBEsol+U DFPT permittivity and Born charges with their ground state, 2 runs (26 atoms, spin-polarised): 98 s (12 k-points) and 4.0 min (36 k-points, 96-point k-mesh for the field's response in a reduced basis) on 16 vCPUs (AMD EPYC).", "PBEsol+U relaxation (26 atoms, 36 k-points, spin-polarised, 7 steps): 1.8 min on 16 vCPUs (AMD EPYC).", "PBEsol+U DFPT Γ-point phonons, permittivity and Born charges with their ground state (26 atoms, 36 k-points, 96-point k-mesh for the field's response in a reduced basis, spin-polarised): 2.0 h on 16 vCPUs (Intel Xeon).", "Together these used 76 vCPU-hours."]}}